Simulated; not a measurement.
{"formula": "HfAl3", "space_group": "I4/mmm", "property": "surface energy and work function", "of": {"face": "(1 0 1)", "terminations": ["Al, with Al at 0.48 Å, Al at 0.97 Å and Hf at 1.47 Å beneath it as cut", "Al, with Al at 0.48 Å and Hf at 0.99 Å beneath it as cut"]}, "method": {"name": "r²SCAN on a slab", "program": "our DFT code", "known_error": "In our r²SCAN tests, work functions were 0.2 eV too low on average and up to 0.7 (37 faces of 16 crystals), and five elements' mean surface energies within 21% of measurement; compounds' are untested."}, "notes": ["The surface stress is rough: in our test on one face of a metal, it went from 0.8 to 1.9 N/m with the mesh and the thickness.", "The cut breaks 28.7 Al–Al (2.81 to 2.92 Å) and 23.0 Hf–Al (2.81 to 2.99 Å) bonds per nm², for the two new faces together.", "The slab's two sides differ, so its energy and stress are their means, and any pair of numbers is in the order of the terminations.", "The slab is bare and stoichiometric. A learned potential (PET-OMat) chose its cut and starting positions, from which r²SCAN relaxed it, with its middle held. A reconstruction may have been missed, and no other thickness was tried.", "The values leave out spin–orbit coupling."], "caution": "The crystal's structure or ground state is in some doubt; see the notes after the results.", "structure": {"cell": {"a": 3.974, "c": 17.07}, "sites": [["Hf", "4e", 0, 0, 0.1194], ["Al", "4c", 0, 0.5, 0], ["Al", "4d", 0, 0.5, 0.25], ["Al", "4e", 0, 0, 0.3749]], "relaxed_in": "r²SCAN", "starting_structure": "a calculated one from the Materials Project", "slab": {"atoms": 24, "thickness_A": 11.6, "surface_cell": {"a": 3.97, "b": 8.99, "gamma": 102.8}}}, "values": {"mean_surface_energy_J_per_m2": 1.88, "work_function_eV": [4.71, 4.14], "mean_tensile_surface_stress_averaged_over_directions_N_per_m": 1.9, "outer_atoms_move_out_from_slab_middle_A": [{"Al": 0.02}, {"Al": -0.12}]}, "ground_state": {"method": "r²SCAN", "program": "our DFT code", "energy_above_hull_meV_per_atom": 0, "magnetic_order": "none"}, "notes_on_the_results": {"notes": ["Another cut of this face gives 1.84 J/m², as the mean of its two sides.", "Another cut of this face gives 1.87 J/m².", "The remaining notes are on the crystal's structure and ground state.", "Only estimates put some other structures of this formula higher, so one may still be lower. They rest partly on a stored DFT result in ABINIT's r²SCAN, shifted by a fit to the scale of our DFT code's r²SCAN, and partly on a structure that a learned potential relaxed, and DFT didn't."]}, "run_times": {"this_property": ["The learned potential PET-OMat, first guess at the structure, which DFT may not use (8 atoms): 11 s on 4 vCPUs (Intel Xeon).", "The learned potential PET-OMat, screening and relaxations of candidate slabs, 3 runs (at most 112 atoms): from 32 s (1 face) to 2.2 min (14 faces) on 16 vCPUs, summing to 3.5 min.", "Our DFT code, r²SCAN relaxation in a fixed cell, 5 runs (cell with vacuum): from 18 s (16 atoms, 100 k-points, 4 steps) to 2.7 min (48 atoms, 25 k-points, 7 steps) on 16 vCPUs (AMD EPYC), summing to 6.0 min.", "Our DFT code, r²SCAN single point, 7 runs: from 34 s (8 atoms, 1,680 k-points) to 2.0 min (48 atoms, 49 k-points, cell with vacuum) on 16 vCPUs (AMD EPYC), summing to 8.3 min.", "Our DFT code, r²SCAN single point, 3 runs: from 37 s (16 atoms, 196 k-points, cell with vacuum) to 2.5 min (8 atoms, 1,666 k-points) on 4 vCPUs (AMD EPYC), summing to 3.8 min.", "Together these used 5.0 vCPU-hours.", "These runs were for 5 cuts of its faces together."]}}